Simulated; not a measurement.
{"formula": "C6H8N2O2S2", "space_group": "P2_1/c", "property": "refractive index and optical absorption", "method": {"name": "r²SCAN+rVV10 by independent particles, moved to HSE06's gap, without excitons, local fields, phonons or spin–orbit coupling", "program": "dft", "known_error": "In our tests on three crystals of molecules or rare-gas atoms the refractive index was 6 to 9% too high, partly because their relaxed cells are denser than the measured ones."}, "notes": ["Local fields, which are strong in a molecule or a molecular ion, would lower the index most along its bonds, and can halve the birefringence, though they hardly changed a carbonate's.", "The onsets rest on HSE06's gap, which is too narrow in such crystals, and leave out excitons, which lower a real edge and so take back much of that error, or reverse it. In our two tests, that gap lay 0.3 and 0.4 eV above the measured edge of absorption.", "Coordinates of k are in the reciprocal axes of the conventional cell.", "The remaining notes are on the crystal's structure and ground state.", "In a crystal of molecules, the gap in r²SCAN+rVV10 was typically 35 to 45% narrower than by G₀W₀ in our tests."], "structure": {"cell": {"a": 7.966, "b": 8.399, "c": 11.935, "beta": 97.84}, "sites": [["C", "4e", 0.0759, 0.176, 0.4757], ["C", "4e", 0.1546, 0.1627, 0.9748], ["C", "4e", 0.2086, 0.0783, 0.0697], ["C", "4e", 0.3145, 0.6376, 0.4877], ["C", "4e", 0.3396, 0.6788, 0.2916], ["C", "4e", 0.3617, 0.6533, 0.8383], ["H", "4e", 0.0462, 0.6706, 0.0782], ["H", "4e", 0.0571, 0.147, 0.5622], ["H", "4e", 0.1576, 0.0846, 0.4464], ["H", "4e", 0.1873, 0.1315, 0.1495], ["H", "4e", 0.2532, 0.6776, 0.2126], ["H", "4e", 0.2452, 0.5847, 0.8205], ["H", "4e", 0.4614, 0.627, 0.2788], ["H", "4e", 0.4649, 0.5937, 0.8046], ["O", "4e", 0.0337, 0.0741, 0.7674], ["O", "4e", 0.3178, 0.1861, 0.7981], ["N", "4e", 0.2675, 0.5865, 0.3787], ["N", "4e", 0.2877, 0.5665, 0.5796], ["S", "4e", 0.1889, 0.095, 0.8438], ["S", "4e", 0.4176, 0.6787, 0.9902]], "relaxed_in": "r²SCAN+rVV10", "starting_structure": "a measured one from the Crystallography Open Database"}, "values": {"refractive_index_at_long_wavelengths": 1.8, "electronic_permittivity": 3.23, "refractive_index_at_589_nm": 1.84, "refractive_index_at_589_nm_by_polarisation": {"at 3° from a": 1.71, "nearly perpendicular to the ab plane": 1.86, "along b": 1.95}, "birefringence_at_long_wavelengths": 0.201, "birefringence_at_589_nm": 0.243, "abbe_number": 22, "onset_of_direct_absorption_at_1_per_μm_eV": 4.02, "onset_above_band_gap_eV": 0.07, "onset_of_direct_absorption_at_10_per_μm_eV": 4.03, "direct_absorption_at_589_nm_per_μm": 0, "efficiency_of_an_ideal_solar_cell_0.5_μm_thick_by_direct_absorption_percent": 0.0}, "ground_state": {"method": "r²SCAN+rVV10", "program": "dft", "energy_above_hull_meV_per_atom": 275, "magnetic_order": "none"}, "notes_on_the_results": {"notes": ["Every transition is moved up by 0.81 eV, which makes the least direct gap 4.02 eV, as in HSE06. The band gap in HSE06 is 3.96 eV, and without phonons nothing is absorbed between the two.", "The transition across r²SCAN+rVV10's least direct gap, at a point near k = (0.22, 0.42, 0.22), is weak: its Kane energy 2|p|²/m is 0.58 eV, as a mean over polarisations. That is summed over the 2 transitions within about 0.03 eV of the lowest. The first transition at that point whose mean Kane energy is 1 eV or more lies 0.18 eV higher. But absorption is strong just above that gap, so the transition across the least direct gap doesn't describe the edge.", "Some polarisation reaches 1 per μm at 4.02 eV, and at 5.18 eV all of them do, a spread of 1.16 eV. The first polarisation lies along b and the last at 23° from a, 90° apart. In between, the strongest absorption falls back to 0.38 per μm, at 4.92 eV.", "Up to 11 eV, the mean ε₂, smoothed by 0.1 eV, has 5 peaks, of which the lowest in energy and the most prominent are 3.7 at 4.5 eV, 3.2 at 6.5 eV, 1.9 at 7.5 eV and 2.9 at 9.4 eV.", "The remaining notes are on the crystal's structure and ground state.", "Its volume ends 7% smaller than in the measured structure from which it began. The calculation leaves out thermal and zero-point expansion."]}, "run_times": {"this_property": ["HSE06 single point with band energies (80 atoms, 8 k-points, bands at 5 k-points): 57 s on 32 vCPUs (Intel Xeon).", "r²SCAN+rVV10 single point with independent-particle optics (80 atoms, 24 k-points, 12-point k-mesh for the optics, 324 bands, k·p interpolation between the k-points): 80 s on 16 vCPUs (Intel Xeon).", "r²SCAN+rVV10 single point with independent-particle optics (80 atoms, 24 k-points, 1 k-point for the optics, 112 empty bands): 47 s on 16 vCPUs (Intel Xeon).", "Together these used 64 vCPU-minutes."]}}